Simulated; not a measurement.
{"material": "amorphous La₀.₉Zr₀.₁O₁.₁₃N₀.₂₈ on GaN", "family": "amorphous insulators on GaN and silicon carbide", "design": {"channel": "GaN", "host": "La", "guest": "Zr", "share": 0.1, "nitrogen": 0.2}, "what": "one cell of amorphous La₀.₉Zr₀.₁O₁.₁₃N₀.₂₈", "formula": "La35Zr4N11O44", "method": "Quenched from the melt with the learned potential PET-MAD, which also gave the vibrations, and relaxed with its cell in r²SCAN (our DFT code). The gap with vibrations is from one snapshot, so its difference from the gap at rest is noisy. A gap is at Γ. It passes over one filled level for every 20 anions, and up to as many empty ones that are spread over fewer than ten atoms. The optical permittivity is from r²SCAN in VASP.", "check_against_measurements": {"summary": "Barriers for holes were compared with 18 photoemission values from three groups, mostly of simple oxides on GaN. A change of insulator within one group's values was 0.63 eV off, against 1.03 eV for predicting no change, but among the metal oxides alone it was hardly better than predicting no change. Barriers for electrons failed the same check (1.6 eV off, no better than no change), and oxynitrides, the interface's own dipole and the other properties are unchecked.", "properties": {"barrier for holes": {"bar": "missed, with an error in a change of 0.63 eV, where 0.5 was allowed and predicting no change gives 1.03", "least_change_taken_as_resolved": "0.65 eV"}}, "failed": {"barrier for electrons": "an error in a change of 1.63 eV, against a bar of 0.50 and 1.60 for predicting no change"}}, "known_limit": "Against 12 measured cases on GaN and SiC, ten of this method's conduction edges were within about 0.8 eV, as often high as low. MgO's was about 3 eV too low, and that of an oxide of Al and Ti 1.5 eV too high. So a change in the barrier for electrons between insulators was no better than predicting none.", "caveats": ["By our own rule, a cell is partly crystallised if its cations' strongest Bragg peak is over half a perfect crystal's. Glassy ones have 0.15 to 0.4 of it, and some lie between.", "The hybrid's gaps of these glasses can miss those of real films by about 2 eV either way. Silica's is 9.9 eV against a measured 8.9 (Afanas'ev and Stesmans, 2000), and MgO's barriers on GaN are 2.3 eV for holes and 0.1 for electrons, against a measured 1.2 and 2.8 (Supardan and colleagues, 2019)."], "quench_ps": 13.8, "partly_crystallised": false, "density_g_cm3": 5.921, "optical_permittivity_zz": 4.666, "gap_ev": {"r2scan": 2.477, "hse06": 3.253, "dielectric_dependent_pbe0": 3.723, "dielectric_dependent_pbe0_with_vibrations": 3.43}, "cations": {"La": {"anions_around": 5.914, "median_bond_angstrom": 2.467}, "Zr": {"anions_around": 5.0, "median_bond_angstrom": 2.086}}, "largest_force_left_ev_angstrom": 0.036, "structure_from_learned_potential": {"lattice_angstrom": [[11.917, 0.0, 0.0], [0.0, 11.917, 0.0], [0.0, 0.0, 11.917]], "sites_fractional": [["N", 0.0388, 0.8854, 0.7236], ["La", 0.4718, 0.3858, 0.401], ["Zr", 0.2637, 0.2064, 0.2472], ["O", 0.126, 0.4077, 0.6279], ["La", 0.6598, 0.3265, 0.6169], ["La", 0.2341, 0.4948, 0.9858], ["N", 0.3811, 0.3188, 0.5728], ["N", 0.2737, 0.7624, 0.2758], ["O", 0.8461, 0.7036, 0.1689], ["O", 0.0714, 0.3503, 0.9787], ["La", 0.9273, 0.8156, 0.5659], ["O", 0.3573, 0.401, 0.8223], ["La", 0.6907, 0.1197, 0.9043], ["O", 0.8324, 0.2234, 0.9935], ["La", 0.4592, 0.3092, 0.074], ["La", 0.1001, 0.0092, 0.3622], ["La", 0.26, 0.7574, 0.5006], ["N", 0.2466, 0.7391, 0.7136], ["La", 0.2262, 0.9448, 0.7513], ["N", 0.4034, 0.5893, 0.9766], ["La", 0.4424, 0.009, 0.0418], ["La", 0.4434, 0.0696, 0.4861], ["O", 0.1062, 0.5481, 0.8465], ["O", 0.3743, 0.1664, 0.9389], ["O", 0.5102, 0.8205, 0.0958], ["O", 0.0806, 0.7687, 0.942], ["O", 0.6458, 0.5097, 0.6855], ["O", 0.5869, 0.15, 0.0885], ["La", 0.4161, 0.2136, 0.7492], ["N", 0.9981, 0.1262, 0.4908], ["La", 0.5768, 0.6423, 0.5324], ["N", 0.0817, 0.8406, 0.4475], ["N", 0.1144, 0.5629, 0.1508], ["O", 0.9623, 0.6481, 0.6747], ["N", 0.396, 0.5782, 0.4879], ["O", 0.0836, 0.1812, 0.2097], ["O", 0.6065, 0.677, 0.3055], ["O", 0.623, 0.223, 0.4154], ["La", 0.1744, 0.1812, 0.9748], ["La", 0.95, 0.1117, 0.6775], ["La", 0.8524, 0.235, 0.4202], ["La", 0.0325, 0.7274, 0.2936], ["O", 0.5444, 0.7305, 0.7217], ["O", 0.4443, 0.2254, 0.2579], ["O", 0.7412, 0.7813, 0.6206], ["La", 0.0388, 0.3826, 0.1979], ["O", 0.5421, 0.0046, 0.3], ["La", 0.9217, 0.0839, 0.1278], ["La", 0.4655, 0.8178, 0.2972], ["O", 0.9261, 0.4045, 0.373], ["O", 0.2193, 0.3396, 0.3474], ["O", 0.0927, 0.196, 0.7783], ["O", 0.5985, 0.2865, 0.8042], ["O", 0.8469, 0.2811, 0.6273], ["O", 0.6484, 0.4666, 0.4524], ["La", 0.9517, 0.6137, 0.0267], ["La", 0.9369, 0.915, 0.8898], ["O", 0.2747, 0.0562, 0.1425], ["N", 0.8601, 0.459, 0.1402], ["O", 0.8426, 0.7522, 0.9195], ["La", 0.1966, 0.2412, 0.5361], ["O", 0.435, 0.465, 0.2187], ["O", 0.1395, 0.5992, 0.4355], ["O", 0.2627, 0.3144, 0.1067], ["Zr", 0.6142, 0.1436, 0.2619], ["La", 0.7535, 0.6509, 0.7777], ["La", 0.7757, 0.559, 0.3028], ["O", 0.7939, 0.0175, 0.7645], ["Zr", 0.7799, 0.3869, 0.0148], ["O", 0.0262, 0.9132, 0.2025], ["O", 0.0655, 0.0214, 0.9913], ["O", 0.785, 0.1333, 0.2624], ["La", 0.2698, 0.5587, 0.2915], ["N", 0.6136, 0.4248, 0.0303], ["La", 0.9965, 0.515, 0.5205], ["O", 0.7926, 0.9805, 0.0227], ["La", 0.7125, 0.8084, 0.0616], ["O", 0.2676, 0.1117, 0.3939], ["O", 0.3078, 0.9091, 0.9306], ["O", 0.8948, 0.6581, 0.4228], ["O", 0.5553, 0.0999, 0.6415], ["La", 0.5369, 0.4814, 0.8532], ["La", 0.4446, 0.7577, 0.8851], ["La", 0.0086, 0.3833, 0.8021], ["La", 0.184, 0.8696, 0.0876], ["O", 0.6295, 0.6684, 0.9399], ["La", 0.6217, 0.9195, 0.6935], ["O", 0.4382, 0.8741, 0.4929], ["O", 0.2993, 0.0829, 0.6371], ["O", 0.5676, 0.9548, 0.8824], ["Zr", 0.0939, 0.708, 0.778], ["La", 0.538, 0.5949, 0.1188], ["O", 0.8469, 0.4851, 0.8896], ["La", 0.3026, 0.4956, 0.648]]}, "structure_after_r2scan": {"lattice_angstrom": [[11.83, 0.346, -0.226], [0.346, 12.088, -0.052], [-0.226, -0.052, 11.948]], "sites_fractional": [["N", 0.0411, 0.8835, 0.7275], ["La", 0.4726, 0.3815, 0.3979], ["Zr", 0.2662, 0.199, 0.2443], ["O", 0.1293, 0.4079, 0.6268], ["La", 0.6509, 0.3199, 0.6225], ["La", 0.2354, 0.4889, 0.9861], ["N", 0.3853, 0.3191, 0.5721], ["N", 0.2748, 0.7678, 0.2709], ["O", 0.8438, 0.7071, 0.1642], ["O", 0.0688, 0.3548, 0.973], ["La", 0.9243, 0.8159, 0.5684], ["O", 0.3536, 0.3992, 0.8234], ["La", 0.6891, 0.1208, 0.9092], ["O", 0.8321, 0.2225, 0.9957], ["La", 0.4624, 0.3039, 0.0782], ["La", 0.0986, 0.0113, 0.3697], ["La", 0.2652, 0.7588, 0.5041], ["N", 0.2555, 0.739, 0.7213], ["La", 0.2221, 0.9492, 0.7453], ["N", 0.3968, 0.5904, 0.9786], ["La", 0.4455, 0.0068, 0.0351], ["La", 0.4452, 0.0652, 0.4881], ["O", 0.1, 0.5528, 0.8533], ["O", 0.3723, 0.1657, 0.9366], ["O", 0.5063, 0.8194, 0.0973], ["O", 0.0818, 0.7689, 0.948], ["O", 0.6273, 0.5023, 0.688], ["O", 0.5881, 0.1408, 0.0973], ["La", 0.4073, 0.2116, 0.7493], ["N", 0.9997, 0.1412, 0.4912], ["La", 0.5771, 0.632, 0.5264], ["N", 0.0789, 0.8471, 0.4523], ["N", 0.1126, 0.5613, 0.152], ["O", 0.9816, 0.6532, 0.6669], ["N", 0.4002, 0.5732, 0.486], ["O", 0.0896, 0.1837, 0.1971], ["O", 0.5989, 0.6718, 0.3101], ["O", 0.6224, 0.217, 0.4252], ["La", 0.1676, 0.1791, 0.9763], ["La", 0.9479, 0.1154, 0.6763], ["La", 0.847, 0.2563, 0.4229], ["La", 0.028, 0.7388, 0.2904], ["O", 0.5464, 0.7353, 0.7233], ["O", 0.4465, 0.2195, 0.2617], ["O", 0.7443, 0.779, 0.6264], ["La", 0.0467, 0.3854, 0.2004], ["O", 0.5589, 0.997, 0.315], ["La", 0.9202, 0.0872, 0.1315], ["La", 0.4671, 0.8231, 0.2959], ["O", 0.9298, 0.4153, 0.3718], ["O", 0.2165, 0.3329, 0.3438], ["O", 0.0876, 0.1962, 0.78], ["O", 0.5922, 0.2806, 0.8046], ["O", 0.8435, 0.2833, 0.634], ["O", 0.6536, 0.4563, 0.451], ["La", 0.9519, 0.6118, 0.0214], ["La", 0.9338, 0.9132, 0.8908], ["O", 0.2825, 0.0512, 0.141], ["N", 0.8618, 0.4633, 0.1359], ["O", 0.8345, 0.7541, 0.9104], ["La", 0.1915, 0.2443, 0.5261], ["O", 0.4372, 0.4619, 0.2133], ["O", 0.1491, 0.6069, 0.4329], ["O", 0.2643, 0.3079, 0.1068], ["Zr", 0.6169, 0.1353, 0.2723], ["La", 0.7394, 0.6466, 0.7792], ["La", 0.7817, 0.5649, 0.2956], ["O", 0.7939, 0.024, 0.7667], ["Zr", 0.7848, 0.3876, 0.0105], ["O", 0.0277, 0.9197, 0.2068], ["O", 0.0607, 0.0229, 0.992], ["O", 0.7886, 0.1406, 0.2723], ["La", 0.2745, 0.5715, 0.2839], ["N", 0.6151, 0.4172, 0.0314], ["La", 0.0089, 0.5272, 0.5123], ["O", 0.7971, 0.9815, 0.0256], ["La", 0.7058, 0.8147, 0.0491], ["O", 0.2695, 0.1071, 0.3889], ["O", 0.307, 0.913, 0.9238], ["O", 0.8963, 0.6677, 0.4156], ["O", 0.5468, 0.09, 0.6519], ["La", 0.5316, 0.4725, 0.8559], ["La", 0.4329, 0.7507, 0.8771], ["La", 0.0095, 0.3891, 0.7947], ["La", 0.1879, 0.8751, 0.0882], ["O", 0.6255, 0.6609, 0.9409], ["La", 0.6229, 0.9141, 0.7033], ["O", 0.4337, 0.871, 0.491], ["O", 0.2919, 0.0872, 0.6315], ["O", 0.581, 0.9452, 0.894], ["Zr", 0.1024, 0.7124, 0.7821], ["La", 0.5375, 0.5923, 0.1161], ["O", 0.8407, 0.4825, 0.8831], ["La", 0.3072, 0.4901, 0.6412]]}, "run_times": ["r²SCAN and HSE06 on the channel's crystal in our DFT code (4 atoms): 11 s on 16 vCPUs (Intel Xeon).", "melt, quench and vibrations of the glass with PET-MAD, 6 runs (94 atoms): 1,153 to 1,709 s each on 4 vCPUs (AMD EPYC).", "r²SCAN relaxation of the glass in our DFT code, 6 runs (94 atoms): 310 to 923 s each on 16 vCPUs (Intel Xeon).", "levels of the glass in our DFT code, once with HSE06 and twice with dielectric-dependent PBE0, 6 runs (94 atoms): 392 to 579 s each on 16 vCPUs (Intel Xeon).", "melt and quench of the insulator on the channel with PET-MAD, 10 runs (275 atoms): 778 to 1,650 s each on 16 vCPUs (AMD EPYC, Intel Xeon).", "r²SCAN relaxation of the stack in our DFT code, 10 runs (365 atoms): 653 to 1,180 s each on 16 vCPUs (AMD EPYC, Intel Xeon)."]}